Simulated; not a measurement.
{"formula": "Rh6B2P", "space_group": "C2/m", "property": "orbital make-up of the electronic states", "method": {"name": "r²SCAN, with Löwdin's projections of the states", "program": "our DFT code", "known_error": "In our tests on 61 crystals, our DFT code and VASP agreed within 0.05 eV on a centre and 1 point on a share nine times in ten, but another choice of orbitals often changes a share by 10 to 60% of itself, and typically moves a centre by 0.1 eV, or by 0.3 for an early metal's d and 0.7 for a metal's p."}, "notes": ["Our DFT code projects the states on free atoms' orbitals, made orthogonal by Löwdin's method, and our own script averages over energy, so counts and shares are approximate.", "A shell's centre is the mean energy of the middle 80% of its filled states, over all its element's atoms, and its marks are the means around their 10% and 90% points. Its count includes its share of the bonds, so a formally empty shell has one too.", "Energies are from the Fermi level, and states are counted down to −12 eV, or −17 for B 2p and P 3p. A shell may have gaps between its marks, so its centre is a mean and needn't be a level. Weight in a distant band can pull a mark far out, and the centre too.", "Densities of states are of both spins, and are converged to about 5%, except beside narrow peaks and in dips. Those at the Fermi level are averaged over about 0.1 eV, so beside a steep edge they take in its tail.", "The rest of the states lies in shells that aren't named, such as most elements' outer s, or in no orbital, as between the atoms. Most metals' empty p shells aren't projected on, so their neighbours' counts and shares take in part of that weight."], "values": {"filled_shells": {"Rh 4d": {"electrons_per_atom": 8.2, "centre_eV": -2.83, "lower_mark_eV": -5.7, "upper_mark_eV": -0.8}, "B 2p": {"electrons_per_atom": 2.3, "centre_eV": -4.41, "lower_mark_eV": -5.9, "upper_mark_eV": -1.6}, "P 3p": {"electrons_per_atom": 3.2, "centre_eV": -5.99, "lower_mark_eV": -7.0, "upper_mark_eV": -2.7}}, "states_at_the_fermi_level_per_eV_per_atom": 0.37, "mean_states_per_eV_per_atom_in_ranges_from_the_fermi_level": {"−1.5 to 0 eV": 1.15, "−0.3 to 0 eV": 0.42, "0 to 0.3 eV": 0.39, "0 to 1.5 eV": 0.36}, "shares_at_the_fermi_level_percent": {"Rh 4d": 85, "B 2p": 4, "P 3p": 2, "the rest": 9}, "states_at_the_fermi_level_per_eV_per_atom_of_its_element": {"Rh 4d": 0.48, "B 2p": 0.063, "P 3p": 0.078}}, "structure": {"cell": {"a": 7.926, "b": 3.415, "c": 8.624, "beta": 101.35}, "sites": [["Rh", "4i", 0.0093, 0, 0.2653], ["Rh", "4i", 0.3219, 0, 0.9057], ["Rh", "4i", 0.3353, 0, 0.4186], ["B", "4i", 0.3249, 0, 0.6586], ["P", "2a", 0, 0, 0]], "relaxed_in": "r²SCAN", "starting_structure": "a calculated one from the Alexandria database"}, "ground_state": {"method": "r²SCAN", "program": "our DFT code", "energy_above_hull_meV_per_atom": 72, "magnetic_order": "none"}, "notes_on_the_results": {"notes": ["Within 1.5 eV of the Fermi level the density of states, per eV and atom and averaged over about 0.1 eV, is highest (1.97) at −1.05 eV. It stays above half of that from −2.03 to −0.58 eV, which reaches beyond those 1.5 eV. Within 1.5 eV of the Fermi level it is lowest (0.25) at the upper end of that range."]}, "run_times": {"this_property": ["Our DFT code, r²SCAN single point with density of states (9 atoms, 605 k-points, 3,528-point k-mesh for the density of states): 57 s on 16 vCPUs (Intel Xeon)."]}}